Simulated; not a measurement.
{"formula": "Zr6RuAl2", "space_group": "P-62m", "property": "electric field gradients and quadrupole couplings", "method": {"name": "r²SCAN", "program": "dft", "known_error": "In our tests on 74 crystals, 83 quadrupole couplings of various elements lay typically 10% from the measured ones, and within 25% four times in five, though small ones can be far off."}, "notes": ["The gradients are for atoms at rest. Vzz is the tensor's principal value of largest size. A coupling is the size of eQVzz/h, for the isotope's tabulated quadrupole moment Q (Stone, IAEA, INDC(NDS)-0833, 2021). A site's number counts its element's sites in the structure's order."], "caution": "Some of these results are doubtful; see the notes after them.", "values": {"sites": {"Zr1": {"Vzz_1e21_V_per_m2": -9.69, "asymmetry": 0.0, "isotope": "91Zr", "quadrupole_coupling_size_MHz": 41.2, "highest_NQR_line_MHz": 12.4}, "Zr2": {"Vzz_1e21_V_per_m2": 3.87, "asymmetry": 0.55, "isotope": "91Zr", "quadrupole_coupling_size_MHz": 16.4, "highest_NQR_line_MHz": 4.69}, "Ru": {"Vzz_1e21_V_per_m2": 14.4, "asymmetry": 0.0, "isotope": "101Ru", "quadrupole_coupling_size_MHz": 160, "highest_NQR_line_MHz": 48.1}, "Al": {"Vzz_1e21_V_per_m2": 3.28, "asymmetry": 0.0, "Vzz_axis": "along c", "isotope": "27Al", "quadrupole_coupling_size_MHz": 11.6, "highest_NQR_line_MHz": 3.49}}}, "structure": {"cell": {"a": 8.014, "c": 3.342}, "sites": [["Zr", "3f", 0.4005, 0, 0], ["Zr", "3g", 0.7415, 0, 0.5], ["Ru", "1a", 0, 0, 0], ["Al", "2d", "1/3", "2/3", 0.5]], "relaxed_in": "r²SCAN", "starting_structure": "a calculated one from the Alexandria database"}, "ground_state": {"method": "r²SCAN", "program": "dft", "energy_above_hull_meV_per_atom": 35, "magnetic_order": "none"}, "notes_on_the_results": {"notes": ["By Löwdin's projections, Al's p orbital along the axis of Vzz holds 0.71 electrons, and the two across it 0.93 each on average. These counts move charge from anions to cations, so they compare only between sites with like neighbours, and to about 0.03 electron. In our tests such counts followed large changes of a gradient, but not always those of about 10%.", "At Zr1, Zr2 and Ru, a coarser mesh of k-points may change the gradient by up to a quarter, or by 0.04 × 10²¹ V/m² where it is small."]}, "run_times": {"this_property": ["r²SCAN single point with electric field gradients (9 atoms, 2,400 k-points): 16 s on 16 vCPUs (AMD EPYC).", "r²SCAN single point with electric field gradients (9 atoms, 1,216 k-points): 30 s on 4 vCPUs (AMD EPYC).", "r²SCAN single point (9 atoms, 540 k-points): 21 s on 4 vCPUs (AMD EPYC).", "Together these used 7.7 vCPU-minutes."]}}